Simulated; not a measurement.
{"formula": "HfFeSn", "space_group": "Cmcm", "property": "orbital make-up of the electronic states", "method": {"name": "r²SCAN, with Löwdin's projections of the states", "program": "our DFT code", "known_error": "In our tests on 61 crystals, our DFT code and VASP agreed within 0.05 eV on a centre and 1 point on a share nine times in ten, but another choice of orbitals often changes a share by 10 to 60% of itself, and typically moves a centre by 0.1 eV, or by 0.3 for an early metal's d and 0.7 for a metal's p."}, "notes": ["Our DFT code projects the states on free atoms' orbitals, made orthogonal by Löwdin's method, and our own script averages over energy, so counts and shares are approximate.", "A shell's centre is the mean energy of the middle 80% of its filled states, over all its element's atoms, and its marks are the means around their 10% and 90% points. Its count includes its share of the bonds, so a formally empty shell has one too.", "Energies are from the Fermi level, and states are counted down to −12 eV, or −17 for Hf 5d, Sn 5s and Sn 5p. A shell may have gaps between its marks, so its centre is a mean and needn't be a level. Weight in a distant band can pull a mark far out, and the centre too.", "Densities of states are of both spins, and are converged to about 5%, except beside narrow peaks and in dips. Those at the Fermi level are averaged over about 0.1 eV, so beside a steep edge they take in its tail.", "The rest of the states lies in shells that aren't named, such as most elements' outer s, or in no orbital, as between the atoms. Most metals' empty p shells aren't projected on, so their neighbours' counts and shares take in part of that weight.", "These states are calculated without spin–orbit coupling, which would split Hf 5d and Sn 5p.", "The remaining notes are on the crystal's structure and ground state.", "r²SCAN puts the magnetic metals Cr, Fe and Co too low in energy beside many of their compounds, so one that has been made can seem unstable, most of all where that element is among its competing phases.", "r²SCAN can give a metal moments that are too large, or that the real one lacks, and can choose the wrong order."], "caution": "The crystal's structure or ground state is in some doubt; see the notes after the results.", "structure": {"cell": {"a": 4.342, "b": 11.328, "c": 4.376}, "sites": [["Hf", "4c", 0, 0.1034, 0.25], ["Fe", "4c", 0, 0.7562, 0.25], ["Sn", "4c", 0, 0.3885, 0.25]], "relaxed_in": "r²SCAN", "starting_structure": "a calculated one from the Alexandria database"}, "values": {"filled_shells": {"Hf 5d": {"electrons_per_atom": 3.3, "centre_eV": -2.39, "lower_mark_eV": -6.2, "upper_mark_eV": -0.6}, "Fe 3d": {"electrons_per_atom": 6.9, "centre_eV": -2.3, "lower_mark_eV": -4.0, "upper_mark_eV": -0.7}, "Sn 5s": {"electrons_per_atom": 1.3, "centre_eV": -8.54, "lower_mark_eV": -10.1, "upper_mark_eV": -4.3}, "Sn 5p": {"electrons_per_atom": 3.0, "centre_eV": -3.7, "lower_mark_eV": -6.3, "upper_mark_eV": -1.2}}, "states_at_the_fermi_level_per_eV_per_atom": 0.55, "mean_states_per_eV_per_atom_in_ranges_from_the_fermi_level": {"−1.5 to 0 eV": 0.83, "−0.3 to 0 eV": 0.44, "0 to 0.3 eV": 0.55, "0 to 1.5 eV": 0.61}, "shares_at_the_fermi_level_percent": {"Fe 3d": 58, "Hf 5d": 24, "Sn 5p": 10, "Sn 5s": 2, "the rest": 7}, "states_at_the_fermi_level_per_eV_per_atom_of_its_element": {"Hf 5d": 0.4, "Fe 3d": 0.94, "Sn 5s": 0.028, "Sn 5p": 0.16}}, "ground_state": {"method": "r²SCAN", "program": "our DFT code", "energy_above_hull_meV_per_atom": 127, "magnetic_order": "antiferromagnetic"}, "notes_on_the_results": {"notes": ["Within 1.5 eV of the Fermi level the density of states, per eV and atom and averaged over about 0.1 eV, is highest (1.38) at the lower end of that range. Within 1.5 eV of the Fermi level it is lowest (0.37) at −0.25 eV.", "The remaining notes are on the crystal's structure and ground state.", "Another structure of this formula, one built by analogy with a form of HfFeSi, in space group Pnma, lies 70 meV per atom below the crystal."]}, "run_times": {"this_property": ["Our DFT code, r²SCAN single point with density of states (12 atoms, 256 k-points, 1,350-point k-mesh for the density of states, spin-polarised): 1.8 min on 16 vCPUs (Intel Xeon)."]}}